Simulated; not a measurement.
{"formula": "InGa2N3", "space_group": "Cmc2_1", "property": "point defect", "of": {"defect": "N on In's site"}, "method": {"name": "DD-RSH-CAM supercell at one k-point, with the atoms held where r²SCAN left them after a search in PBEsol, and corrected for its size", "program": "VASP 6.6.1, with our DFT code for the band gap and the permittivities, and pydefect 0.10.1 for the correction", "known_error": "This sort of defect wasn't checked systematically, but donors' levels deeper than 0.1 eV were 0.4 eV from measured ones on average, and anion vacancies' 0.2 eV."}, "notes": ["Charges from +2 to −2 were calculated, in a supercell of 72 atoms whose images lie 9.9 Å apart. There, at one mean-value k-point, away from Γ, VASP relaxed 20 defect structures with PBEsol, and then, with r²SCAN, the best at each charge that the defect held. A relaxation stops, often at its first step in the second functional, once it is predicted to gain under 4 meV more in the first or 8 meV in the second, and that gain is counted. One that runs out of steps may have up to 50 meV left. The size correction (after Kumagai and Oba) uses a static permittivity of 10.6 to 12.0 by axis.", "VASP then ran DD-RSH-CAM on four of the defect's structures and on the perfect cell, with the atoms held. Those are the states that were stable in r²SCAN or might become so, and the hybrid hasn't tested any other charge. The valence-band top is the perfect cell's highest level, moved by r²SCAN's step from its k-point to the true top, and the gap of 2.4 eV is DD-RSH-CAM's by our DFT code. DD-RSH-CAM's share of exact exchange falls from 100% at short range to 16% at long range, which is the inverse of the crystal's electronic permittivity, and is half way between at 0.3 Å.", "Only the nearest neighbours are listed, so longer bonds may be left out.", "The remaining notes are on the crystal's structure and ground state.", "The gap in r²SCAN is typically 20 to 30% too narrow, by our tests."], "caution": "Some of these results are doubtful; see the notes after them.", "structure": {"cell": {"a": 9.919, "b": 5.72, "c": 5.335}, "sites": [["In", "4a", 0, 0.1751, 0], ["Ga", "8b", 0.1705, 0.3366, 0.4968], ["N", "4a", 0, 0.1926, 0.5935], ["N", "8b", 0.1804, 0.3467, 0.1304]], "relaxed_in": "r²SCAN", "starting_structure": "a calculated one from the Materials Project"}, "values": {"host_band_gap_eV": 2.42, "stable_charges": null, "transition_levels": [{"charges": "+2/0", "above_valence_band_eV": null, "below_conduction_band_eV": null}]}, "ground_state": {"method": "r²SCAN", "program": "our DFT code", "energy_above_hull_meV_per_atom": 12, "magnetic_order": "none"}, "notes_on_the_results": {"notes": ["The study in r²SCAN has these doubts. A separate search, for the crystal's doping limits, found this defect lower, with a formation energy at the valence-band top of 4.51 eV at a charge of +3 and 4.89 eV at +2. So which charges are stable isn't settled, nor is any level or energy that this undercuts. The hybrid ran only on its structures, so a level beside a charge of +3, +2 and 0 isn't settled here either.", "As the Fermi level rises through the gap, the defect's charge seems to go from +2 to 0. (+2/0) isn't settled, and came out 0.99 eV above the valence-band top and 1.43 eV below the conduction-band bottom. It takes more than one electron at once (negative U), and there the charge +1 lies 0.22 eV higher. No negative state was found to be stable in the gap (though the crossing (0/−1) lies only 0.38 eV inside the conduction band).", "Counting from the valence-band top, the study from r²SCAN's energies, in HSE06's gap of 2.2 eV, has (+2/0) at 0.62 eV. That puts (+2/0) 1.54 eV below HSE06's conduction-band bottom. Not all of that study's levels are settled.", "At a charge of +2, it has 3 N at 1.36 to 1.39 Å, where In had 4 N at 2.16 Å (of which 1 N is now 2.95 Å away), and lies 0.7 Å off the site, and 3 N atoms have moved 0.6 to 0.7 Å towards the defect's site. At a charge of 0, it has 1 N at 1.16 Å, where In had 4 N at 2.16 Å (of which 3 N are now 2.56 to 2.71 Å away), and lies 0.6 Å off the site.", "At a charge of 0, DD-RSH-CAM leaves a force of 2.6 eV/Å, net of any in the perfect cell, on an atom, so that state might gain up to some tenths of an eV by relaxing."]}, "run_times": {"this_property": ["Our DFT code, r²SCAN DFPT permittivity and Born charges with their ground state (12 atoms, 144 k-points, 576-point k-mesh for the density and further k-points of its own for the field's response): 9.1 min on 4 vCPUs (Intel Xeon Platinum 8488C).", "Our DFT code, RPA@r²SCAN dielectric matrix at one q-point with its ground state (12 atoms, 4 k-points, 631 empty bands, 150 eV screening cutoff): 9 s on 16 vCPUs (AMD EPYC).", "Our DFT code, DD-RSH-CAM single point (12 atoms, 90 k-points): 48 s on 16 vCPUs (AMD EPYC).", "Our DFT code, r²SCAN single point (12 atoms, 72 k-points): 5 s on 4 vCPUs (Intel Xeon 6975P-C).", "Our DFT code, HSE06 single point (12 atoms, 90 k-points): 46 s on 16 vCPUs (AMD EPYC).", "Our DFT code, r²SCAN single point with band energies (12 atoms, 150 k-points, bands at 4 k-points): 10 s on 4 vCPUs (AMD EPYC 9R45).", "Our DFT code, r²SCAN DFPT Γ-point phonons, permittivity and Born charges with their ground state (12 atoms, 144 k-points, 576-point k-mesh for the density and further k-points of its own for the field's response): 6.2 min on 4 vCPUs (AMD EPYC).", "pydefect, finite-size charge corrections, 22 runs: 2 to 4 s each on 4 vCPUs, summing to 68 s.", "Its runs, timed or not, include those on the perfect crystal, and the semilocal search for the defect's structures."]}}